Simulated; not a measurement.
{"formula": "La3Au3Sb4", "space_group": "I-43d", "property": "Seebeck coefficient against doping and temperature", "of": {"carriers": "holes"}, "method": {"name": "Boltzmann equation at a constant relaxation time, on r²SCAN's bands with spin–orbit coupling and without rVV10", "program": "The DFT code and BoltzTraP2 26.3.1", "known_error": "In our tests on 18 doped crystals with gaps under 1 eV in r²SCAN, it missed 76 measured coefficients by 24 μV/K in the median, and nine in ten by under 100."}, "notes": ["BoltzTraP2 interpolated the bands from 83 k-points that symmetry leaves distinct, and misses further points near the edges by about 2 meV.", "Each mass is that of one parabolic band with as many holes and the same conductivity or Seebeck coefficient. Those are of the holes alone, and count the undoped crystal's own among them.", "While one sign of carrier conducts, the coefficient depends on how the relaxation time changes with energy, and not on its length. The second set of values has scattering in proportion to the density of states, which in doped crystals missed measurements by more, nearly always falling short, and sometimes had the wrong sign.", "The highest power factor is sought among the dopings of 10¹⁷ to 10²¹ per cm³ that give the coefficient the carriers' own sign, and leave the Fermi level within 0.5 eV of the gap.", "Doping only moves the Fermi level in the static crystal's bands, which is crude at 10²¹ per cm³. Phonon drag and polarons are left out, and whether the crystal can be so doped or so heated isn't calculated.", "The remaining notes are on the crystal's structure and ground state.", "Without spin–orbit coupling, a narrow gap in r²SCAN+rVV10 of a compound of Sb, Te, Hg or Tl can be too wide as well as too narrow.", "With spin–orbit coupling a gap in r²SCAN+rVV10 is usually too narrow, so it needn't be nearer the real one than the gap without."], "caution": "Some of these results are doubtful; see the notes after them.", "structure": {"cell": {"a": 10.158}, "sites": [["La", "12a", 0.375, 0, 0.25], ["Au", "12b", 0.875, 0, 0.25], ["Sb", "16c", 0.0846, 0.0846, 0.0846]], "relaxed_in": "r²SCAN+rVV10", "starting_structure": "a calculated one from the Materials Project"}, "values": {"net_doping_per_cm3": [1e+18, 1e+19, 1e+20, 1e+21], "seebeck_coefficient_microvolt_per_K": {"300 K": [599, 402, 211, 72], "600 K": [445, 488, 295, 116], "900 K": [-234, 152, 331, 148]}, "seebeck_coefficient_with_scattering_by_density_of_states_microvolt_per_K": {"300 K": [544, 347, 163, 34], "600 K": [-117, 421, 245, 77], "900 K": [-355, -210, 264, 112]}, "conductivity_over_relaxation_time_1e18_per_ohm_m_s": {"300 K": [0.025, 0.25, 2.3, 17], "600 K": [0.024, 0.19, 1.8, 15], "900 K": [0.28, 0.27, 1.5, 13]}, "undoped_seebeck_coefficient_microvolt_per_K": {"600 K": -368, "900 K": -272}, "undoped_seebeck_coefficient_with_scattering_by_density_of_states_microvolt_per_K": {"600 K": -530, "900 K": -358}, "undoped_conductivity_over_relaxation_time_1e18_per_ohm_m_s": {"600 K": 0.021, "900 K": 0.3}, "undoped_carriers_of_each_sign_per_cm3": {"600 K": 2.4e+17, "900 K": 4.3e+18}, "fermi_level_below_the_valence_band_top_eV": {"300 K": [-0.12, -0.06, 0.0, 0.12], "600 K": [-0.3, -0.18, -0.06, 0.1], "900 K": [-0.38, -0.31, -0.14, 0.07]}, "conductivity_mass_in_electron_masses": {"300 K": [1.1, 1.1, 1.2, 1.6], "600 K": [1.5, 1.5, 1.5, 1.9], "900 K": [1.8, 1.8, 1.9, 2.2]}, "seebeck_mass_in_electron_masses": {"300 K": [2.3, 2.3, 2.3, 2.5], "600 K": [2.3, 2.3, 2.3, 2.2], "900 K": [2.1, 2.1, 2.1, 2.0]}, "highest_power_factor_over_relaxation_time_1e10_W_per_m_K2_s": {"300 K": 11, "600 K": 23, "900 K": 30}, "doping_at_that_power_factor_per_cm3": {"300 K": 2e+20, "600 K": 5e+20, "900 K": 7e+20}, "seebeck_coefficient_at_that_power_factor_microvolt_per_K": {"300 K": 155, "600 K": 170, "900 K": 178}, "gap_of_these_bands_eV": 0.64}, "ground_state": {"method": "r²SCAN+rVV10", "program": "dft", "energy_above_hull_meV_per_atom": 0, "magnetic_order": "none"}, "notes_on_the_results": {"notes": ["The undoped crystal's own electrons and holes change the coefficient by 10 μV/K or more up to 10¹⁸ per cm³ at 600 K and up to 10¹⁹ at 900 K, and the second set's often at heavier doping and lower temperature too. Those values, of which some even have their sign reversed, hang on the gap, and on giving electrons and holes the same relaxation time. r²SCAN usually makes a gap too narrow. HSE06 gives these bands a gap of 0.77 eV.", "The bands have a gap of 0.64 eV, against a gap of 0.76 eV without spin–orbit coupling. r²SCAN puts empty f bands too low and filled ones too high, so these results would be unreliable if the narrow f bands of La lay near a band edge, which this calculation doesn't tell.", "Within 0.3 eV of their top, the valence bands have maxima at a point near k = (0.33, 0, 0) (6 valleys), at H (one valley, shared by 3 bands, 0.27 eV lower) and at N (6 valleys, 0.29 eV lower). Here k is in the reciprocal axes of the conventional cell. Valleys with a barrier of under 15 meV between them count as one.", "The undoped values hang on the gap, and the coefficient above all on the assumption that electrons and holes have the same relaxation time. At 300 K the gap is too wide for the sums to give them.", "The remaining notes are on the crystal's structure and ground state.", "The ground state's band edges weren't searched for again with spin–orbit coupling, so its gap with that may be too wide."]}, "run_times": {"this_property": ["r²SCAN single point, 2 runs (20 atoms): 19 s (3×3×3 k-mesh) and 36 s (5×5×5 k-mesh) on 4 vCPUs (AMD EPYC).", "r²SCAN single point with band energies (20 atoms, 4×4×4 k-mesh, bands at 20 k-points): 24 s on 16 vCPUs (AMD EPYC).", "r²SCAN single point with band energies (20 atoms, 4×4×4 k-mesh, bands at 9 k-points): 46 s on 4 vCPUs (AMD EPYC).", "r²SCAN+SOC single point with band energies, 3 runs (20 atoms, 32 k-points): from 62 s (bands at 10 k-points) to 4.9 min (bands at 59 k-points) on 16 vCPUs, summing to 7.2 min.", "BoltzTraP2, band interpolation and Boltzmann transport (20 atoms, 36 bands, 83 irreducible k-points): 8 s on 4 vCPUs (AMD EPYC).", "BoltzTraP2, band interpolation and search for valleys (20 atoms, 36 bands, 83 irreducible k-points): 3 s on 4 vCPUs (AMD EPYC).", "Together these used 2.2 vCPU-hours."]}}